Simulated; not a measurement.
{"material": "amorphous SiO₂/largely crystalline HfO₂ with an oxide layer of 50% In and 50% Th", "family": "dipole layers between amorphous silica and largely crystalline hafnia", "design": {"dopant": "Th", "codopant": "In", "share": 50}, "added_cations_1e14_per_cm2": {"In": 3.63, "Th": 3.63}, "method": "Learned potentials made this structure. NEP89 quenched the two films, and PET-MAD relaxed them, and then, with every mass set to 25 u, melted the middle of the stack at 5000 K, held it at 3200 K for 4.5 ps, cooled it to 1400 K in 9 ps and then to 100 K, and relaxed it. r²SCAN at 500 eV (PAW, Γ point, dipole correction) then relaxed it for up to 12 steps, towards 0.12 eV/Å. Atoms tagged 0 stayed where the potentials put them, and those tagged 2 moved as one body. The undoped stacks' and crystalline oxides' values were calculated beforehand in the DFT code, with the same PAW files. A threshold shift is the vacuum step of a blank, which is the same stack with a layer of HfO₂, less this stack's.", "check_against_measurements": "This method missed its check: for six elements, differences between mean shifts were 0.32 V off, where 0.25 was allowed and predicting no change gives 0.44. That supports a large change's direction, and not its size. The other quantities are unchecked. No measured shift was compared for In. No measured shift was compared for Th.", "limits": "There is no silicon channel, gate metal or fixed charge, and the layer was put at the interface by hand. The potentials have no explicit long-range electrostatics. PET-MAD's energies favour large dipoles more than r²SCAN's do, so it probably exaggerates differences between layers. The slab's free faces can set its gap. The melt's height is fixed by an assumed volume for each oxide, which the added thickness mostly repeats.", "note": "This is one small glass. Its step scatters from glass to glass by 0.6 to 1.2 V, depending on the layer, so only the mean of many is a prediction. A state's shares are as the DFT code divides it among the atoms, and another division would give other shares.", "zero_of_the_shifts": "The blank only adds HfO₂ to HfO₂, which should shift nothing, yet its vacuum step lies 0.26 ± 0.05 V from that of the stack with no layer, for an unknown cause. So the zero of these shifts is unsure by about that much, and those from the blank were mostly more negative than the measured ones. This layer's mean shift is negative from the blank and positive from the stack with no layer, so the calculation doesn't show which way it moves a threshold.", "threshold_shift_of_all_cells_V": {"mean": -0.2, "standard_error": 0.065, "cells": 126, "mean_from_the_stack_with_no_layer": 0.063}, "r2SCAN": {"vacuum_step_hafnia_less_silica_eV": -1.193, "slab_gap_eV": 3.307, "highest_filled_state_shares": {"O": 0.86, "Si": 0.01, "Hf": 0.01, "In": 0.0, "Th": 0.12}, "lowest_empty_state_shares": {"O": 0.56, "Si": 0.06, "Hf": 0.03, "In": 0.33, "Th": 0.02}, "threshold_shift_V": 0.419, "largest_force_left_eV_per_angstrom": 0.089, "dopants": {"In": {"effective_coordination_number": 4.53, "oxygen_bond_angstrom": 2.138, "share_of_its_oxygens_on_Si": 0.53, "share_of_its_oxygens_on_Hf": 0.53}, "Th": {"effective_coordination_number": 5.44, "oxygen_bond_angstrom": 2.313, "share_of_its_oxygens_on_Si": 0.61, "share_of_its_oxygens_on_Hf": 0.28}}, "Si_O_Si_bridges": 37, "oxygens_on_one_Si": 22, "O_O_bonds": 0}, "structure_from_the_learned_potentials": {"cell_angstrom": [10.5, 10.5, 29.0], "elements": "O O O O O O Si O O O O Si O Si O O O O O O Si Si O O O Si O O Si Si O O Si O O O Si Si O O O Si O Si O Si O O O O O Si Si Si O O Si Si O Si O Si O Si O O O Si O O O Si O O O Hf O O O Hf Hf Hf O O O Hf Hf O O O O O O O O O O O Hf O O Hf O Hf O Hf O O Hf Hf O O Hf O O Hf Hf Hf O O O O O Hf Hf Hf O O O O O O Hf O O O Hf Hf O O Hf Hf O O In Th In O O Th O O Th O O O O O O Th O O O In O In", "tags": "1000110101101101010001000110101111010011010010111001100011011011001000101211222212112122121222211111122121122121211221122221211112122112111222121111111111111111111111", "positions_angstrom": [[1.342, 9.634, 10.528], [0.661, 9.747, 8.018], [6.392, 0.08, 5.753], [7.056, 6.276, 7.643], [2.036, 2.702, 14.647], [6.603, 4.485, 9.525], [3.548, 4.322, 8.265], [1.056, 2.621, 12.377], [1.014, 5.761, 5.395], [3.594, 7.184, 11.132], [6.164, 3.589, 14.513], [2.032, 4.522, 5.694], [5.785, 9.761, 16.712], [6.972, 9.187, 9.763], [0.21, 8.219, 5.9], [8.409, 2.104, 9.347], [8.786, 9.761, 6.743], [3.391, 5.5, 9.338], [6.623, 9.384, 8.168], [3.448, 2.837, 8.912], [7.683, 5.137, 8.574], [5.172, 7.122, 11.556], [4.848, 4.446, 7.296], [6.923, 8.059, 5.818], [3.56, 4.6, 5.042], [10.427, 5.695, 9.264], [6.296, 2.675, 11.178], [0.083, 6.417, 7.807], [2.654, 6.85, 9.863], [8.781, 2.547, 7.768], [1.013, 6.59, 10.198], [1.204, 7.658, 13.064], [5.977, 8.094, 16.549], [6.541, 0.663, 14.606], [0.452, 0.403, 5.64], [5.218, 7.398, 13.131], [10.4, 6.648, 6.197], [6.131, 1.59, 6.321], [0.419, 6.991, 15.384], [2.641, 8.087, 8.815], [1.228, 3.154, 5.245], [5.216, 0.315, 15.464], [7.602, 1.926, 6.88], [0.953, 1.858, 6.206], [0.219, 4.168, 9.711], [5.069, 4.354, 5.689], [8.815, 5.879, 9.557], [8.526, 1.642, 11.858], [8.087, 4.347, 11.932], [2.431, 1.623, 6.816], [10.278, 2.245, 7.26], [1.939, 3.682, 13.301], [7.438, 1.592, 10.612], [3.51, 1.493, 8.008], [5.62, 2.829, 5.369], [5.017, 1.381, 7.474], [1.922, 9.558, 9.048], [6.679, 4.298, 11.137], [8.871, 6.285, 5.71], [1.201, 6.402, 14.062], [2.719, 6.274, 14.687], [7.275, 6.494, 6.052], [5.673, 5.47, 11.677], [9.61, 3.001, 16.086], [2.263, 4.556, 7.306], [8.531, 4.134, 7.636], [6.678, 0.202, 10.389], [10.399, 9.663, 6.573], [6.222, 5.468, 5.297], [3.064, 0.186, 8.817], [4.644, 7.368, 15.997], [7.186, 9.444, 6.632], [6.126, 1.781, 18.099], [4.025, 10.264, 23.945], [3.819, 3.87, 19.979], [9.233, 8.06, 19.825], [9.262, 2.618, 21.944], [7.522, 7.824, 23.9], [7.527, 10.267, 23.948], [5.773, 3.865, 23.528], [3.855, 5.204, 18.567], [7.524, 1.207, 22.423], [3.406, 4.234, 13.051], [7.465, 6.718, 20.25], [4.023, 2.571, 23.895], [6.188, 3.313, 16.61], [4.028, 6.452, 22.422], [9.274, 0.088, 22.134], [0.306, 9.262, 19.428], [4.022, 5.015, 23.953], [7.254, 7.817, 15.675], [2.268, 2.611, 21.943], [0.528, 5.011, 23.958], [9.27, 7.865, 21.942], [5.776, 0.088, 22.131], [9.468, 1.256, 18.498], [9.453, 2.784, 14.408], [4.244, 6.565, 20.106], [2.754, 2.634, 16.544], [0.432, 6.743, 20.237], [8.786, 4.328, 19.011], [5.777, 9.116, 23.52], [5.77, 2.615, 21.94], [2.138, 8.143, 19.559], [7.523, 5.016, 23.957], [9.407, 2.617, 19.904], [7.477, 9.282, 19.548], [0.518, 2.569, 23.898], [9.272, 3.866, 23.532], [5.648, 8.2, 19.909], [5.776, 5.336, 22.138], [4.027, 1.43, 20.296], [7.524, 6.455, 22.428], [2.173, 6.458, 18.333], [6.097, 7.408, 18.054], [2.278, 9.113, 23.52], [0.528, 6.449, 22.425], [5.604, 2.607, 19.869], [8.869, 7.709, 13.063], [2.284, 7.86, 21.936], [7.517, 2.573, 23.9], [4.032, 7.822, 23.893], [9.276, 5.339, 22.145], [2.225, 2.513, 19.788], [4.024, 1.202, 22.42], [0.342, 5.276, 18.477], [0.923, 10.029, 15.596], [7.494, 1.787, 20.325], [2.207, 1.36, 18.02], [0.533, 7.82, 23.892], [4.214, 4.23, 16.594], [2.276, 5.333, 22.135], [9.275, 9.118, 23.525], [9.292, 6.812, 18.202], [10.212, 4.355, 16.733], [0.526, 10.26, 23.951], [7.524, 5.713, 18.334], [0.474, 0.054, 17.621], [0.605, 1.426, 20.384], [2.272, 0.085, 22.132], [0.523, 1.201, 22.425], [2.274, 3.865, 23.528], [2.053, 9.061, 17.712], [5.777, 7.864, 21.936], [7.629, 0.336, 18.097], [4.859, 5.524, 14.298], [0.474, 1.197, 14.178], [8.102, 2.597, 16.529], [6.916, 5.179, 16.524], [2.605, 8.473, 15.639], [9.966, 10.176, 13.319], [6.019, 8.056, 10.52], [10.142, 8.629, 11.573], [9.135, 9.746, 17.023], [3.979, 10.016, 14.827], [5.912, 4.354, 18.71], [0.292, 1.863, 16.342], [0.601, 3.901, 19.903], [0.848, 4.928, 13.449], [9.243, 8.563, 14.996], [2.197, 3.939, 18.026], [8.507, 8.882, 10.047], [3.932, 9.083, 19.728], [9.872, 3.387, 11.419], [4.556, 1.713, 16.074], [7.51, 2.267, 13.68]]}, "structure_after_r2SCAN": {"cell_angstrom": [10.5, 10.5, 29.0], "elements": "O O O O O O Si O O O O Si O Si O O O O O O Si Si O O O Si O O Si Si O O Si O O O Si Si O O O Si O Si O Si O O O O O Si Si Si O O Si Si O Si O Si O Si O O O Si O O O Si O O O Hf O O O Hf Hf Hf O O O Hf Hf O O O O O O O O O O O Hf O O Hf O Hf O Hf O O Hf Hf O O Hf O O Hf Hf Hf O O O O O Hf Hf Hf O O O O O O Hf O O O Hf Hf O O Hf Hf O O In Th In O O Th O O Th O O O O O O Th O O O In O In", "tags": "1000110101101101010001000110101111010011010010111001100011011011001000101211222212112122121222211111122121122121211221122221211112122112111222121111111111111111111111", "positions_angstrom": [[1.363, 9.614, 10.524], [0.661, 9.747, 8.018], [6.392, 0.08, 5.753], [7.056, 6.276, 7.643], [2.019, 2.725, 14.484], [6.591, 4.494, 9.513], [3.548, 4.322, 8.265], [1.06, 2.577, 12.229], [1.014, 5.761, 5.395], [3.573, 7.235, 11.082], [6.086, 3.564, 14.366], [2.032, 4.522, 5.694], [5.693, 9.774, 16.588], [6.969, 9.22, 9.762], [0.21, 8.219, 5.9], [8.398, 2.111, 9.326], [8.786, 9.761, 6.743], [3.4, 5.514, 9.32], [6.623, 9.384, 8.168], [3.448, 2.837, 8.912], [7.683, 5.137, 8.574], [5.14, 7.166, 11.536], [4.848, 4.446, 7.296], [6.923, 8.059, 5.818], [3.56, 4.6, 5.042], [10.421, 5.683, 9.251], [6.287, 2.698, 11.167], [0.083, 6.417, 7.807], [2.649, 6.86, 9.821], [8.781, 2.547, 7.768], [1.018, 6.584, 10.178], [1.287, 7.679, 13.113], [5.866, 8.121, 16.388], [6.547, 0.68, 14.549], [0.452, 0.403, 5.64], [5.105, 7.436, 13.112], [10.4, 6.648, 6.197], [6.131, 1.59, 6.321], [0.284, 6.895, 15.289], [2.619, 8.083, 8.76], [1.228, 3.154, 5.245], [5.181, 0.331, 15.333], [7.602, 1.926, 6.88], [0.953, 1.858, 6.206], [0.203, 4.162, 9.692], [5.069, 4.354, 5.689], [8.814, 5.887, 9.552], [8.525, 1.668, 11.811], [8.057, 4.391, 11.914], [2.431, 1.623, 6.816], [10.278, 2.245, 7.26], [1.942, 3.665, 13.123], [7.431, 1.617, 10.585], [3.51, 1.493, 8.008], [5.62, 2.829, 5.369], [5.017, 1.381, 7.474], [1.927, 9.557, 9.037], [6.651, 4.328, 11.126], [8.871, 6.285, 5.71], [1.135, 6.331, 14.011], [2.622, 6.14, 14.684], [7.275, 6.494, 6.052], [5.661, 5.524, 11.644], [9.598, 3.016, 15.887], [2.263, 4.556, 7.306], [8.531, 4.134, 7.636], [6.662, 0.232, 10.374], [10.399, 9.663, 6.573], [6.222, 5.468, 5.297], [3.064, 0.186, 8.817], [4.503, 7.378, 15.938], [7.186, 9.444, 6.632], [6.104, 1.782, 17.923], [3.978, 10.301, 23.741], [3.766, 3.891, 19.755], [9.19, 8.078, 19.615], [9.214, 2.654, 21.74], [7.474, 7.861, 23.696], [7.48, 10.304, 23.744], [5.725, 3.902, 23.324], [3.808, 5.228, 18.352], [7.477, 1.243, 22.219], [3.393, 4.245, 12.865], [7.432, 6.734, 20.052], [3.975, 2.608, 23.691], [6.158, 3.298, 16.443], [3.98, 6.488, 22.218], [9.227, 0.124, 21.93], [0.272, 9.285, 19.241], [3.974, 5.051, 23.749], [7.078, 7.844, 15.419], [2.22, 2.648, 21.739], [0.48, 5.048, 23.754], [9.222, 7.902, 21.738], [5.729, 0.125, 21.927], [9.438, 1.281, 18.29], [9.451, 2.803, 14.212], [4.227, 6.585, 19.897], [2.696, 2.644, 16.37], [0.368, 6.77, 20.035], [8.747, 4.344, 18.797], [5.73, 9.153, 23.316], [5.723, 2.651, 21.736], [2.089, 8.164, 19.325], [7.475, 5.053, 23.753], [9.363, 2.642, 19.697], [7.436, 9.303, 19.39], [0.47, 2.606, 23.694], [9.224, 3.903, 23.328], [5.595, 8.228, 19.712], [5.729, 5.372, 21.934], [3.979, 1.46, 20.099], [7.477, 6.491, 22.224], [2.127, 6.455, 18.167], [6.098, 7.44, 17.871], [2.231, 9.15, 23.317], [0.481, 6.485, 22.221], [5.558, 2.63, 19.674], [8.948, 7.532, 12.975], [2.236, 7.897, 21.732], [7.47, 2.61, 23.697], [3.984, 7.859, 23.689], [9.228, 5.376, 21.942], [2.174, 2.536, 19.586], [3.977, 1.239, 22.216], [0.299, 5.3, 18.262], [0.894, 10.065, 15.39], [7.453, 1.8, 20.128], [2.161, 1.359, 17.84], [0.485, 7.856, 23.688], [4.186, 4.23, 16.417], [2.228, 5.37, 21.931], [9.228, 9.154, 23.322], [9.233, 6.837, 17.983], [10.171, 4.379, 16.522], [0.478, 10.297, 23.747], [7.475, 5.729, 18.144], [0.452, 0.052, 17.425], [0.558, 1.458, 20.183], [2.225, 0.122, 21.928], [0.476, 1.238, 22.221], [2.226, 3.902, 23.324], [1.977, 9.029, 17.458], [5.73, 7.9, 21.732], [7.605, 0.337, 17.941], [4.806, 5.504, 14.238], [0.416, 1.178, 13.977], [8.079, 2.622, 16.305], [6.831, 5.198, 16.334], [2.556, 8.507, 15.318], [9.855, 10.099, 13.21], [6.012, 8.1, 10.525], [10.16, 8.558, 11.511], [9.096, 9.715, 16.872], [3.982, 10.045, 14.617], [5.889, 4.365, 18.54], [0.275, 1.884, 16.154], [0.554, 3.923, 19.686], [0.814, 4.914, 13.235], [9.141, 8.494, 14.881], [2.141, 3.961, 17.811], [8.506, 8.917, 10.029], [3.882, 9.101, 19.498], [9.843, 3.447, 11.432], [4.502, 1.716, 15.932], [7.474, 2.273, 13.584]]}, "run_times": ["melt and quench of 2 cells with the learned potential PET-MAD, 64 runs (166 atoms): 2,127 to 7,478 s each on 4 vCPUs (AMD EPYC, Intel Xeon).", "r²SCAN relaxation, 128 runs (166 atoms): 109 to 1,569 s each on 16 vCPUs (AMD EPYC, Intel Xeon).", "HSE06 single point, 4 runs (166 atoms): 486 to 1,029 s each on 16 vCPUs (AMD EPYC, Intel Xeon)."]}